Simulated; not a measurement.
{"formula": "Ag3Au4Sn", "space_group": "I4/mmm", "property": "Mössbauer parameters", "of": {"nucleus": "119Sn"}, "method": {"name": "r²SCAN", "program": "dft", "known_error": "In our tests its isomer shifts missed 27 measured ones by 0.12 mm/s on average, and its splittings were typically a quarter off, and too large for tin(II)."}, "notes": ["The parameters are for atoms at rest. Velocities are for the γ ray of 23.87 keV. The splitting has the sign of eQVzz, for the excited level's tabulated quadrupole moment Q of −132 mb (Stone, IAEA, INDC(NDS)-0833, 2021).", "The isomer shift is against CaSnO₃ or SnO₂, from the density at the nucleus by a straight line that is fitted to the measured shifts of 27 sites. How well it ranks similar crystals hasn't been tested.", "Spin–orbit coupling is left out, which can move the gradients at and beside Au and Sn. In our tests it moved some heavy elements' by next to nothing, and Bi's in Bi₂Se₃ by over half."], "values": {"sites": {"Sn": {"isomer_shift_mm_per_s": 2.17, "quadrupole_splitting_mm_per_s": -0.22, "Vzz_1e21_V_per_m2": 2.62, "asymmetry": 0, "Vzz_axis": "along c"}}}, "structure": {"cell": {"a": 4.307, "c": 15.643}, "sites": [["Ag", "2a", 0, 0, 0], ["Ag", "4e", 0, 0, 0.2481], ["Au", "8g", 0, 0.5, 0.1272], ["Sn", "2b", 0, 0, 0.5]], "relaxed_in": "r²SCAN", "starting_structure": "a calculated one from the Alexandria database"}, "ground_state": {"method": "r²SCAN", "program": "dft", "energy_above_hull_meV_per_atom": 48, "magnetic_order": "none"}, "notes_on_the_results": {"notes": ["At Sn, a coarser mesh of k-points changes the quadrupole splitting by 0.01 mm/s.", "By Löwdin's projections, Sn's valence shell holds 1.69 s and 2.99 p electrons, of which the p orbital along the axis of Vzz holds 0.98 electrons, and the two across it 1.01 each on average. These counts move charge from anions to cations, so they compare only between sites with like neighbours, and to about 0.03 electron. In our tests an imbalance of under 0.2 electron followed the gradient poorly. In a few test crystals an s electron was worth about +3.6 mm/s of shift, and a p electron −0.4."]}, "run_times": {"this_property": ["r²SCAN single point with electric field gradients (8 atoms, 3,087 k-points): 13 s on 16 vCPUs (AMD EPYC).", "r²SCAN single point with electric field gradients (8 atoms, 1,600 k-points): 22 s on 4 vCPUs (AMD EPYC).", "r²SCAN single point (8 atoms, 576 k-points): 22 s on 4 vCPUs (AMD EPYC).", "Together these used 6.4 vCPU-minutes."]}}